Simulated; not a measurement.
{"formula": "Zn3InGaO6", "space_group": "R3m", "property": "point defect", "of": {"defect": "In on Zn's site", "site": ["Zn", "3a", 0, 0, 0.5197]}, "method": {"name": "HSE06 supercell at one k-point, with the atoms held where r²SCAN left them after a search in PBEsol, and corrected for its size", "program": "VASP 6.6.1, with our DFT code for the band gap and the permittivities, and pydefect 0.10.1 for the correction"}, "notes": ["Charges from +1 to −1 were calculated, in a supercell of 99 atoms whose images lie 9.9 Å apart. There, at one mean-value k-point, away from Γ, VASP relaxed twelve defect structures with PBEsol, and then, with r²SCAN, the best at each charge that the defect held. A relaxation stops, often at its first step in the second functional, once it is predicted to gain under 4 meV more in the first or 8 meV in the second, and that gain is counted. One that runs out of steps may have up to 50 meV left. The size correction (after Kumagai and Oba) uses a static permittivity of 9.6 to 11.5 by axis. Of three sites it is on the one that is lowest at a charge of +1, by 0.03 and 0.10 eV in PBEsol. Its other charges were started only there, and on another site its levels may differ.", "Only the nearest neighbours are listed, so longer bonds may be left out.", "The remaining notes are on the crystal's structure and ground state.", "The gap of an oxide of Zn, Cd, In or tetravalent Sn in r²SCAN is often half the real one."], "caution": "Some of these results are doubtful; see the notes after them.", "values": {"host_band_gap_eV": 2.8, "stable_charges": [1, 0], "transition_levels": [{"charges": "+1/0", "above_valence_band_eV": 2.77, "below_conduction_band_eV": 0.03, "kind": "shallow donor"}]}, "structure": {"cell": {"a": 3.288, "c": 41.393}, "sites": [["Zn", "3a", 0, 0, 0], ["Zn", "3a", 0, 0, 0.1243], ["Zn", "3a", 0, 0, 0.5197], ["In", "3a", 0, 0, 0.2599], ["Ga", "3a", 0, 0, 0.3955], ["O", "3a", 0, 0, 0.0624], ["O", "3a", 0, 0, 0.1719], ["O", "3a", 0, 0, 0.3481], ["O", "3a", 0, 0, 0.4431], ["O", "3a", 0, 0, 0.5671], ["O", "3a", 0, 0, 0.9528]], "relaxed_in": "r²SCAN", "starting_structure": "a calculated one from the Materials Project"}, "ground_state": {"method": "r²SCAN", "program": "our DFT code", "energy_above_hull_meV_per_atom": 14, "magnetic_order": "none"}, "notes_on_the_results": {"notes": ["VASP then ran HSE06 on two of the defect's structures and on the perfect cell, with the atoms held. Those are the states that were stable in r²SCAN or might become so, and the hybrid hasn't tested any other charge. The valence-band top is the perfect cell's highest level, moved by r²SCAN's step from its k-point to the true top, and the gap of 2.8 eV is HSE06's by our DFT code.", "As the Fermi level rises through the gap, the defect's charge goes from +1 to 0. (+1/0) is shallow: no deeper state of its electron was found, and a hydrogen-like model with a calculated band mass of 0.23 free-electron masses binds it by roughly 0.03 eV. No negative state was found to be stable in the gap.", "Counting from the valence-band top, the study from r²SCAN's energies, in the same gap, has (+1/0) shallow, about 0.03 eV from the conduction-band bottom by a hydrogen-like model.", "At a charge of +1, it has 4 O at 2.06 Å, where Zn had 4 O at 1.96 to 1.99 Å.", "At a charge of −1 the extra electrons spread widely from each of the search's usual starting structures that settled in PBEsol, whose conduction band lies too low. So four distorted starting structures were relaxed again at a k-point where that band lies 0.60 eV higher. None gave a settled structure with those electrons localised in the gap. A DX centre isn't ruled out.", "A shallow level's depth isn't the hybrid's own, since the model takes its mass and permittivity from the study in r²SCAN. HSE06 often makes so wide a gap too narrow, by a few tenths of an eV or, in the widest, by over 2 eV, so levels may lie further from one edge or both than is given, and one just inside the true gap may be missed."], "on_the_method": {"known_error": "This sort of defect wasn't checked systematically, but donors' levels deeper than 0.1 eV were 0.3 eV from measured ones on average, and anion vacancies' 0.5 eV."}}, "run_times": {"this_property": ["Our DFT code, r²SCAN single point (11 atoms, 100 k-points): 7 s on 4 vCPUs (Intel Xeon Platinum 8488C).", "Our DFT code, HSE06 single point with band energies (11 atoms, 100 k-points, bands at 1 k-point): 48 s on 16 vCPUs (AMD EPYC).", "Our DFT code, r²SCAN single point with band energies (11 atoms, 169 k-points, bands at 4 k-points): 10 s on 4 vCPUs (AMD EPYC).", "Our DFT code, r²SCAN DFPT Γ-point phonons, permittivity and Born charges with their ground state (11 atoms, 128 k-points, further k-points of its own for the field's response): 62 s on 16 vCPUs (AMD EPYC).", "pydefect, finite-size charge corrections, 14 runs: 2 to 3 s each on 4 vCPUs, summing to 29 s.", "Its runs, timed or not, include those on the perfect crystal, and the semilocal search for the defect's structures."]}}